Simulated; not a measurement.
{"formula": "MnNi5", "space_group": "P-62m", "property": "electric field gradients and quadrupole couplings", "method": {"name": "r²SCAN", "program": "our DFT code", "known_error": "In our tests on 74 crystals, none a known magnet or with a U, 83 quadrupole couplings lay typically 10% from the measured ones, but small ones can be far off, and in four salts with nearly degenerate d orbitals Fe's Mössbauer splittings were mostly 1.6 to 3 times too large."}, "notes": ["The gradients are for atoms at rest. Vzz is the tensor's principal value of largest size. A coupling is the size of eQVzz/h, for the isotope's tabulated quadrupole moment Q (Stone, IAEA, INDC(NDS)-0833, 2021). A site's number counts its element's sites in the structure's order.", "The gradients are those of the magnetic state, whose order, uneven filling of the orbitals or slight distortion can give a site a gradient or an asymmetry that the structure's symmetry forbids. Where it makes a site's atoms differ, the largest is given. An NQR line leaves out the hyperfine field of that order, which would split it.", "The remaining notes are on the crystal's structure and ground state.", "r²SCAN can give a metal moments that are too large, or that the real one lacks, and can choose the wrong order."], "caution": "Some of these results are doubtful; see the notes after them.", "structure": {"cell": {"a": 4.34, "c": 4.039}, "sites": [["Mn", "1a", 0, 0, 0], ["Ni", "2c", "1/3", "2/3", 0], ["Ni", "3g", 0.3466, 0, 0.5]], "relaxed_in": "r²SCAN", "starting_structure": "a calculated one from the Alexandria database"}, "values": {"sites": {"Mn": {"Vzz_1e21_V_per_m2": 0.57, "asymmetry": 0.0, "Vzz_axis": "along c", "isotope": "55Mn", "quadrupole_coupling_size_MHz": 4.55, "highest_NQR_line_MHz": 1.37}, "Ni1": {"Vzz_1e21_V_per_m2": 2.38, "asymmetry": 0.0, "isotope": "61Ni", "quadrupole_coupling_size_MHz": 9.32, "highest_NQR_line_MHz": 4.66}, "Ni2": {"Vzz_1e21_V_per_m2": 1.12, "asymmetry": 0.15, "isotope": "61Ni", "quadrupole_coupling_size_MHz": 4.41, "highest_NQR_line_MHz": 2.21}}}, "ground_state": {"method": "r²SCAN", "program": "our DFT code", "energy_above_hull_meV_per_atom": 61, "magnetic_order": "ferromagnetic"}, "notes_on_the_results": {"notes": ["By Löwdin's projections, Mn's d orbitals hold 5.71 electrons, and dxy + dx²−y² − (dxz + dyz)/2 − dz² is +0.01, with z along the axis of Vzz. These counts move charge from anions to cations, so they compare only between sites with like neighbours, and to about 0.03 electron. A positive imbalance makes Vzz more positive, but uneven p orbitals, which aren't counted, often outweigh it.", "The gradient at Ni1 and Ni2 is less sure than the known error says. In our repeats of gradients over 0.3 × 10²¹ V/m² that passed our other checks, our DFT code's and VASP's sizes differed by over a quarter at 17 of 48 sites of Ni and 12 of 44 of Ir, against 4% of all others.", "At Ni1 and Ni2, a coarser mesh of k-points may change the gradient by up to a quarter, or by 0.04 × 10²¹ V/m² where it is small.", "The remaining notes are on the crystal's structure and ground state.", "Another structure of this formula, one from Alexandria in space group Cmmm, lies 55 meV per atom below the crystal."]}, "run_times": {"this_property": ["Our DFT code, r²SCAN single point with electric field gradients (6 atoms, 7,220 k-points, spin-polarised): 99 s on 16 vCPUs (AMD EPYC).", "Our DFT code, r²SCAN single point with electric field gradients (6 atoms, 3,600 k-points, spin-polarised): 2.5 min on 4 vCPUs (AMD EPYC).", "Our DFT code, r²SCAN single point (6 atoms, 12×12×12 k-mesh, spin-polarised): 1.8 min on 4 vCPUs (AMD EPYC).", "Together these used 43 vCPU-minutes."]}}